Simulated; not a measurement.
{"formula": "NiSe2", "space_group": "Pnnm", "property": "surface energy and band edges", "of": {"face": "(1 1 0)", "termination": "Se, with Se at 0.91 Å and 2 Ni at 1.62 Å beneath it as cut"}, "method": {"name": "r²SCAN on a slab", "program": "dft", "known_error": "Magnets with a gap are untested, and on ten faces of other crystals ionisation energies were on average 0.8 eV too low in r²SCAN and 0.4 eV off in HSE06, and up to 1.7 and 1.1 too low."}, "notes": ["The band edges given are the crystal's own.", "Broken Se–Se bonds may be left dangling, and a face that rebonds can have a far lower energy and other band edges.", "The surface stress is rough: in our test on one face of a metal, it went from 0.8 to 1.9 N/m with the mesh and the thickness.", "The moments are sizes, for each element's outermost atoms, however deep those lie. Each is within a sphere whose radius is about 0.4 of its atom's shortest bond, so a change in that bond at the face changes the value by that alone.", "The cut breaks 6.8 Ni–Se (2.49 to 2.51 Å) and 6.8 Se–Se (2.39 to 2.41 Å) bonds per nm², for the two new faces together.", "The slab's atoms weren't shaken in DFT, so any distortion that orders the orbitals at the face may have been missed. In our tests with a U on six faces whose ions have a choice of orbitals, shaking lowered two surface energies, by 12 and 23%.", "The slab is bare and stoichiometric. A learned potential (PET-OMat) chose its cut and starting positions, from which r²SCAN relaxed it, with its middle held. A reconstruction may have been missed.", "The remaining notes are on the crystal's structure and ground state.", "r²SCAN's large moments can open a gap in a chalcogenide or pnictide of Fe, Co or Ni that is really a metal, as FeSe is, though a real gap may also be over twice as wide.", "r²SCAN can choose the wrong magnetic order, or give one to a crystal that really has none."], "caution": "Some of these results are doubtful; see the notes after them.", "structure": {"cell": {"a": 4.946, "b": 6.053, "c": 3.74}, "sites": [["Ni", "2a", 0, 0, 0], ["Se", "4g", 0.1948, 0.3817, 0]], "relaxed_in": "r²SCAN", "starting_structure": "a calculated one from the Materials Project", "slab": {"atoms": 120, "thickness_A": 19.1, "surface_cell": {"a": 8.69, "b": 13.64, "gamma": 99.1}}}, "values": {"surface_energy_J_per_m2": 0.72, "ionisation_energy_eV": 5.8, "electron_affinity_eV": 5.45, "work_function_eV": 5.62, "gap_at_face_eV": 0.0, "tensile_surface_stress_averaged_over_directions_N_per_m": 2.1, "outer_atoms_move_out_from_slab_middle_A": {"Se": -0.22}, "moment_within_spheres_of_topmost_atoms_μB": {"Ni": 0.6}, "their_moment_within_spheres_in_the_crystal_μB": {"Ni": 1.18}}, "ground_state": {"method": "r²SCAN", "program": "dft", "energy_above_hull_meV_per_atom": 0, "magnetic_order": "antiferromagnetic"}, "notes_on_the_results": {"notes": ["The slab was started in the crystal's magnetic order, and no other was tried, but the spins of some Ni atoms near a face turned over.", "The slab has next to no gap. That may be because its faces have states of their own, but also because its d or f electrons have filled other orbitals than in the crystal, so all its values are doubtful.", "A calculation of the band edges in HSE06 failed.", "The remaining notes are on the crystal's structure and ground state.", "A non-collinear magnetic order, of which none was calculated, is likely to be lower.", "In its magnetic order, a distortion strains the crystal by up to 0.4% and shifts atoms by up to 0.03 Å, which is averaged out in the structure that is given."]}, "run_times": {"this_property": ["The learned potential PET-OMat, first guess at the structure, which DFT may not use (24 atoms): 8 s on 4 vCPUs (Intel Xeon).", "The learned potential PET-OMat, screening and relaxations of candidate slabs, 5 runs: from 47 s (at most 96 atoms, 1 face) to 4.3 min (at most 120 atoms, 5 faces) on 16 vCPUs, summing to 11 min.", "r²SCAN relaxation in a fixed cell, 9 runs (spin-polarised, cell with vacuum): from 98 s (72 atoms, 6 k-points, 5 steps) to 9.5 min (120 atoms, 15 k-points, 5 steps) on 16 vCPUs (AMD EPYC), summing to 41 min.", "r²SCAN single point, 10 runs (spin-polarised): from 39 s (24 atoms, 72 k-points) to 5.2 min (72 atoms, 40 k-points, cell with vacuum) on 16 vCPUs (AMD EPYC), summing to 22 min.", "r²SCAN single point, 2 runs (120 atoms, spin-polarised, cell with vacuum): 9.4 min (28 k-points) and 24 min (40 k-points) on 32 vCPUs (Intel Xeon).", "r²SCAN single point with band energies, 2 runs (spin-polarised): 24 s (24 atoms, 40 k-points, bands at 1 k-point) and 8.2 min (72 atoms, 12 k-points, bands at 18 k-points, cell with vacuum) on 16 vCPUs (AMD EPYC).", "r²SCAN single point with band energies (24 atoms, 18 k-points, bands at 1 k-point, spin-polarised): 28 s on 4 vCPUs (AMD EPYC).", "r²SCAN single point with band energies (120 atoms, 28 k-points, bands at 17 k-points, spin-polarised, cell with vacuum): 21 min on 32 vCPUs (Intel Xeon).", "HSE06 single point with band energies (24 atoms, 18 k-points, bands at 7 k-points, spin-polarised): 94 s on 32 vCPUs (AMD EPYC).", "HSE06 single point, with its SCF unconverged, 5 runs (spin-polarised, cell with vacuum): from 15 min (48 atoms, 8 k-points) to 2.1 h (72 atoms, 6 k-points) on 32 vCPUs, summing to 4.6 h.", "HSE06 single point, out of memory (72 atoms, 6 k-points, spin-polarised, cell with vacuum): 59 s on 16 vCPUs (AMD EPYC).", "Together these used 199 vCPU-hours.", "These runs were for 3 cuts of its faces together."]}}